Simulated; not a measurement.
{"formula": "La2CoTi3O10", "space_group": "I-4m2", "property": "electronic permittivity and Born charges", "method": {"name": "HSE06 perturbation theory, with the ions held, on the structure from r²SCAN+U (U = 2.3 eV on Co and 1.4 eV on Ti), in its magnetic order and averaged over that order's domains", "program": "dft", "known_error": "In our tests of HSE06 on 15 magnetic insulators, beside four in which it gave no value or didn't finish, the electronic permittivity was typically 6% from the measured one, and no crystal's mean error was much over 10%, except in two compounds of Eu, whose values were 20 and 51% too high."}, "notes": ["The indices and the reflectance, at normal incidence, hold well below the gap and above the vibrations, and the polarisability is by Clausius and Mossotti's relation. A single permittivity is a mean over directions, and the single index and the reflectance follow from the mean electronic permittivity. The principal indices are listed lowest first, and the birefringence is their spread.", "Tensors have x along a and y in the plane of a and b, and a Born tensor is that of the atom at its site's listed position, with a row for each direction of the field. An element's sites are numbered in the structure's order.", "The structure's stability wasn't tested in HSE06.", "The remaining notes are on the crystal's structure and ground state.", "In our tests on oxides, the gap in r²SCAN with a U missed measured ones by 0.5 eV on average, and was about as often too wide as too narrow.", "r²SCAN+U can choose the wrong magnetic order, or give one to a crystal that really has none."], "values": {"electronic_permittivity": 4.85, "refractive_index": 2.2, "principal_refractive_indices": [2.173, 2.215, 2.215], "birefringence": 0.042, "reflectance_below_the_gap": 0.141, "electronic_polarisability_Å3_per_formula_unit": 26.6, "electronic_permittivity_tensor": [[4.91, 0, 0], [0, 4.91, 0], [0, 0, 4.72]], "born_charges_e": [{"site": "La", "mean": 4.15, "tensor": [[4.39, 0, 0], [0, 4.26, 0], [0, 0, 3.8]]}, {"site": "Co", "mean": 2.49, "tensor": [[2.45, 0, 0], [0, 2.45, 0], [0, 0, 2.58]]}, {"site": "Ti1", "mean": 6.2, "tensor": [[6.64, 0, 0], [0, 6.64, 0], [0, 0, 5.34]]}, {"site": "Ti2", "mean": 5.61, "tensor": [[5.58, 0, 0], [0, 5.8, 0], [0, 0, 5.44]]}, {"site": "O1", "mean": -2.88, "tensor": [[-2.49, 0, 0], [0, -2.51, 0], [0, 0, -3.65]]}, {"site": "O2", "mean": -2.31, "tensor": [[-0.95, 0, 0], [0, -2.12, 0], [0, 0, -3.85]]}, {"site": "O3", "mean": -3.1, "tensor": [[-2.07, 0, 0], [0, -5.38, 0], [0, 0, -1.85]]}, {"site": "O4", "mean": -2.96, "tensor": [[-2.03, 0, 0], [0, -4.79, 0], [0, 0, -2.05]]}, {"site": "O5", "mean": -2.86, "tensor": [[-4.58, 0, 0], [0, -2.21, 0], [0, 0, -1.79]]}]}, "structure": {"cell": {"a": 3.819, "c": 27.241}, "sites": [["La", "4e", 0, 0, 0.4204], ["Co", "2c", 0, 0.5, 0.25], ["Ti", "2a", 0, 0, 0], ["Ti", "4e", 0, 0, 0.1561], ["O", "4e", 0, 0, 0.0712], ["O", "4e", 0, 0, 0.2218], ["O", "4f", 0, 0.5, 0.0006], ["O", "4f", 0, 0.5, 0.1415], ["O", "4f", 0, 0.5, 0.6391]], "relaxed_in": "r²SCAN+U (U = 2.3 eV on Co and 1.4 eV on Ti)", "starting_structure": "a calculated one from the Materials Project"}, "ground_state": {"method": "r²SCAN+U", "program": "dft", "energy_above_hull_meV_per_atom": 49, "magnetic_order": "antiferromagnetic"}, "run_times": {"this_property": ["HSE06 single point (32 atoms, 24 k-points, spin-polarised): 12 min on 16 vCPUs (Intel Xeon).", "HSE06 DFPT permittivity and Born charges with their ground state (32 atoms, 24 k-points, further k-points of its own for the field's response, spin-polarised): 18 min on 32 vCPUs (Intel Xeon).", "Together these used 13 vCPU-hours."]}}